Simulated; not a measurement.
{"formula": "RbNa2CeBr6", "space_group": "R3", "property": "magnetic ground state among collinear orders", "method": {"name": "r²SCAN+U (U = 1 eV on Ce)", "program": "dft", "known_error": "On oxides and halides of Ce and uranium we have tested it on only two measured magnets, which are too few to give its error."}, "notes": ["The moments are spins alone, and a site's is that within a sphere whose radius is about 0.4 of its atom's shortest bond.", "The electrons with a U may settle in several states, and this is the lowest that a search found in this cell. The moment on Ce is the spin alone, without the orbital moment, which opposes the spin and is usually larger.", "In our tests on UO₂, CeO₂ and CeF₃, the gap in r²SCAN+U was about 1 to 3 eV too narrow (against the measured gaps in Chen and Kaltsoyannis, J. Phys. Chem. C 126, 11426, 2022; Lukens et al., Chemical Science, 2023; and Itoh et al., Journal of Luminescence, 2009)."], "caution": "Some of these results are doubtful; see the notes after them.", "structure": {"cell": {"a": 7.666, "c": 20.79}, "sites": [["Rb", "3a", 0, 0, 0], ["Na", "3a", 0, 0, 0.2031], ["Na", "3a", 0, 0, 0.7169], ["Ce", "3a", 0, 0, 0.5225], ["Br", "9b", 0.0059, 0.3409, 0.7871], ["Br", "9b", 0.0872, 0.7379, 0.2818]], "relaxed_in": "r²SCAN+U (U = 1 eV on Ce)", "starting_structure": "a calculated one from the Alexandria database"}, "values": {"magnetic_order": "ferromagnetic", "kind_of_order_is_decided_in_this_method": false, "net_moment_μB_per_formula_unit": 1.0, "magnetisation_T": 0.033, "site_moments_μB": {"Ce": 1.01}}, "ground_state": {"method": "r²SCAN+U", "program": "dft", "energy_above_hull_meV_per_atom": 33}, "notes_on_the_results": {"notes": ["The magnetic order is undecided, since the lowest states are too close to rank with confidence. One of them has opposed spins and no net moment, and the values are for another. The spins lie 7.7 Å or more apart and hardly couple, so they would be paramagnetic at all but the lowest temperatures.", "This is the lowest state found from five collinear starts. With the full k-points, and relaxed only where that promised a gain, the best other state, in which the share of Ce–Ce pairs that are opposed is 2/3 at 7.67 Å and 2/3 at 8.22 Å, lies within 0.1 meV per Ce of it."]}}